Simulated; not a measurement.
{"formula": "Ni2CuSi4", "space_group": "R-3m", "property": "optical response and colour of a metal", "method": {"name": "r²SCAN", "program": "dft", "known_error": "In our tests on 21 metals, its reflectance near 633 nm missed the measured one by 4 percentage points in the median, but by 19 to 28 in copper, TiN and AuAl₂, and in an earlier test by 38 in VN."}, "notes": ["The spectrum is that of independent particles, without local fields or spin–orbit coupling. The free electrons' damping isn't calculated, but taken as 0.1 eV. The transitions between bands are smeared by 0.1 eV, and their lifetimes, which would smooth peaks and dips, are left out.", "A reflectance is a flat surface's at normal incidence, and the colour is that of its mirror reflection in daylight. They and ε are means over polarisations. The film is free-standing and has that mean ε, and the sunlight is AM1.5G. The sphere is far smaller than the wavelength, and a value for a range is a mean over photon energy. The dip is the lowest clear local minimum from 390 to 750 nm, and its place is only rough.", "The lowest plasmon is taken as the first energy at which ε₁ rises through zero with an ε₂ under 2, or under 5 if that zero is sharp. The strongest peak of energy loss can lie far higher. Over 8 eV ε₁ often grazes zero, so the plasmon can be many eV wide, and another zero could have counted. Its energy hasn't been tested against measurement."], "structure": {"cell": {"a": 3.695, "c": 23.415}, "sites": [["Ni", "6c", 0, 0, 0.1009], ["Cu", "3a", 0, 0, 0], ["Si", "6c", 0, 0, 0.199], ["Si", "6c", 0, 0, 0.3933]], "relaxed_in": "r²SCAN", "starting_structure": "a calculated one from the Alexandria database"}, "values": {"unscreened_plasma_energy_of_free_electrons_eV": 6.22, "least_unscreened_plasma_energy_over_polarisations_eV": 3.66, "polarisation_of_plasmon_and_onset": "across c", "lowest_plasmon_eV": 19.55, "interband_onset_eV": null, "reflectance_percent": {"450 nm": 48, "550 nm": 50, "633 nm": 47, "650 nm": 48}, "permittivity_at_633_nm": {"ε1": 5.1, "ε2": 16}, "dip_in_reflectance": {"wavelength_nm": 420, "reflectance_percent": 44}, "interband_ε2": {"0.5 eV": 21, "0.75 eV": 16, "1 eV": 15, "1.25 eV": 13, "1.5 eV": 13, "2 eV": 16, "3 eV": 14, "5 eV": 9.3}, "colour_CIELAB": {"L*": 76, "a*": -4, "b*": 1, "C*": 4}, "sunlight_absorbed_by_an_opaque_piece_percent": 42, "daylight_through_a_10_nm_film_percent": 24, "width_of_hyperbolic_range_eV": 0.0, "absorption_of_a_small_sphere_in_water_um2_per_um3": {"400 to 700 nm": 14, "700 to 1350 nm": 6.6}, "mean_interband_ε2_from_800_to_2500_nm": 15}, "ground_state": {"method": "r²SCAN", "program": "dft", "energy_above_hull_meV_per_atom": 31, "magnetic_order": "none"}, "notes_on_the_results": {"notes": ["The free electrons' plasma energy is 6.22 eV (7.2 across c and 3.7 along c). The plasmon is given for light polarised across c, where the crystal conducts best. That polarisation's ε₁ first rises through zero at 1.83 eV, but with an ε₂ of 13 that is too damped to count as a plasmon. The lowest zero that is sharp, or has little loss, is the plasmon at 19.55 eV.", "Up to 8 eV, the mean ε₂ of the transitions between bands has local peaks of 20 at 2.4 eV and 18 at 3.5 eV. For light polarised across c, the ε₂ of the transitions between bands is already over 1 at 0.3 eV, the lowest energy that is looked at, so no onset is given. A clear window, in which it stays under 1 just above the plasmon, is looked for only where the plasmon lies under 5 eV.", "The absorption of a small sphere of it in water has no strong, clear peak between 0.5 and 5 eV, but rises to 57 μm² per μm³ by 5 eV. The sphere's plasmon needs ε₁ near −3.5 and a small ε₂.", "From 0.64 eV to 1.82 eV, ε₁ is negative for one polarisation and positive for another, and that is the widest of several such stretches. But to count as hyperbolic it has to be larger in size than ε₂ in both, and no such range is 0.05 eV wide. Within that stretch it comes nearest at 1.44 eV, where ε is −11 + 13i across c and 13 + 17i along c."]}, "run_times": {"this_property": ["r²SCAN single point with independent-particle optics (7 atoms, 722 k-points, 40 empty bands): 34 min on 4 vCPUs (AMD EPYC)."]}}